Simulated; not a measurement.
{"title": "Si₂H₆(g) + H* → SiH₃* + SiH₄(g), at a surface Si atom on H-covered Si(001)-2×1, strained by +1.5% in its plane", "sort": "exchange with a surface group", "process": "epitaxy on Si from the vapour, or its doping, pretreatment or contamination", "equation": "Si₂H₆(g) + H* → SiH₃* + SiH₄(g)", "surface": "H-covered Si(001)-2×1, strained by +1.5% in its plane: rows of dimers, eight to a cell. Each dangling bond bears H. The site is a surface Si atom. In the equation, * marks a group on the surface.", "molecules": ["disilane"], "series": [{"series": "exchange with a surface group, as the strain changes (reaction: Si₂H₆(g) + H* → SiH₃* + SiH₄(g); crystal: Si; face: (001)-2×1; cover of the other sites: H; at a surface Si atom)", "what_changes": "the strain", "here": "strained by +1.5% in its plane"}, {"series": "exchange with a surface group, as the reaction changes (crystal: Si; face: (001)-2×1; cover of the other sites: H; strain: strained by +1.5% in its plane; at a surface Si atom)", "what_changes": "the reaction", "here": "Si₂H₆(g) + H* → SiH₃* + SiH₄(g)"}], "method": {"slab": "The slab has 7 atomic layers, and was built, before its strain, at the bulk's r²SCAN+rVV10 lattice constants. Its lowest two layers are held, as is the underside's ending of H. The top's reconstruction and cover were chosen, and weren't tested against others. For this record DFT relaxed all but the 64 held atoms of the slab's 160 (Si₁₁₂H₄₈), in a periodic cell of 15.61 by 15.61 Å at 90° (2.44 nm²) that is 27.5 Å high.", "dft": "Plane-wave PAW DFT in our DFT code, with a cutoff of 510 eV (around which the plane waves fade out), the single k-point (0.25, 0.25), Gaussian smearing of 0.02 eV and a dipole correction. Each gas is one molecule in a box, at the same cutoff. Structures were converged on r²SCAN+rVV10's own forces, to 0.03 eV/Å unless a doubt says otherwise, by our optimiser, in which a learned potential only chooses the next point. Each energy is then a single point with a search for lower electronic states, magnetic ones included. The values in HSE06-D3(BJ), rev-vdW-DF2, RPBE and ωB97M-V are such single points on r²SCAN+rVV10's structures, and not those methods' own minima or saddles. RPBE has no dispersion term, so can put a state that dispersion binds, as it does a large adsorbed molecule, far too high.", "search": "Paths were searched with the potential PET-MAD (PET-MAD-S 1.6, learned from r²SCAN without spin), with D3(BJ) added. From 2 choices of reacting atoms it relaxed 144 poses with the bonds half made, tried to climb from 24 of them to saddles, and drove the bonds from 10 other starts, and found 17 paths, repeats included. The choices were of these sorts: the two bonds swap partners; the molecule's Si atom gives one of its own H atoms to the leaving group, and takes the surface's. 4 of the lowest paths were then tried in DFT. The record gives one that runs downhill from the gas if there is one, and otherwise the lowest, preferring those without side reactions. Each saddle has a negative curvature in DFT, and was followed down on both sides. A lower path, or another reaction altogether, may exist. Any barrier between the gas and the path's start wasn't searched for in DFT.", "clusters": "A value “on a cluster” is the slab's in ωB97M-V, plus the named method's less ωB97M-V's on H16Si6, which is cut from each structure around the reacting atoms, with H on its 8 cut bonds. A gas is its own cluster. Those runs are our DFT code's, all-electron and scalar-relativistic, with the functionals in x2c-TZVPPall with added diffuse functions, and with no counterpoise correction. CCSD(T) is on restricted Hartree–Fock orbitals, with a frozen core and frozen natural orbitals, in x2c-TZVPPall, and MP2 adds the step to x2c-QZVPPall with diffuse functions, without extrapolating. Whatever the cluster leaves out, such as most of a molecule's binding by dispersion, stays the hybrid's. As a test of the cut, the change from r²SCAN+rVV10 to ωB97M-V in the barrier differs by 0.05 eV between cluster and slab, or 3% of that value.", "zero_point_terms": "They are harmonic, from the vibrations of 14 atoms at and around the reacting bonds, with all the others held. Each is for r²SCAN+rVV10's own states, and needn't suit a method whose value is between others.", "warnings": "The optimiser's points go through the program's interface for dynamics, which can warn of a trajectory's energy whenever the search jumps to an unrelated structure. A real change of electronic state at a given structure shows against its single point, and is then listed as a doubt."}, "known_errors": ["This sort of step hasn't been checked against measurements. Where 17 of our saddles' energies from the gas were set against experiments, mostly for small molecules on silicon and metals, r²SCAN+rVV10 was off by 0.38 eV on average (70% of their mean size), and too low in 16. On the same structures the error was 0.30 eV (55%) in rev-vdW-DF2, 0.28 eV (51%) in RPBE.", "In 94 random steps of this kind, a second search with two to four times the tries found a path more than 0.1 eV lower, or one with no barrier, in 6, where barriers averaged 1.0 eV. Six slower ones hadn't ended, and neither search can find a mechanism that wasn't among its routes.", "On our structures, mostly of non-metals, VASP's single points repeated 133 of r²SCAN+rVV10's barriers to 0.008 eV on average (1% of their mean size), and 159 reaction energies to 0.012 eV (1%). A finer k-mesh moved such values by under 0.01 eV on average (under 1%), and by 0.17 eV at most.", "Energies are electronic ones, extrapolated to no smearing, with no zero-point, thermal or entropy terms and no spin–orbit coupling. They hold for this slab and coverage, and the slab's size wasn't varied for this case."], "reacting_bonds": {"site_and_mechanism": "the molecule's Si atom gives one of its own H atoms to the leaving group, and takes the surface's", "bonds_to_form": ["Si161–Si11", "Si161–H159", "H166–Si162"], "bonds_to_break": ["Si161–Si162", "Si161–H166", "Si11–H159"]}, "outcome": "One saddle was found on the path.", "values": [{"quantity": "barrier", "definition": "The energy of the saddle less that of the adsorbed complex. The path itself starts 0.11 eV above the latter, and no barrier between those two was calculated.", "eV": {"r²SCAN+rVV10": 1.88, "CCSD(T) on a cluster": 2.04, "HSE06-D3(BJ)": 1.89, "rev-vdW-DF2": 1.78, "RPBE": 1.58, "ωB97M-V": 1.93}, "agreement": "The slab's 4 methods with dispersion span 0.15 eV, or 8% of r²SCAN+rVV10's value.", "zero_point_term_to_add_eV": {"r²SCAN+rVV10": -0.04}}, {"quantity": "saddle's energy from the gas", "definition": "The energy of the saddle less that of the reactants apart. It's negative where the saddle lies below the gas's level.", "eV": {"r²SCAN+rVV10": 1.53, "CCSD(T) on a cluster": 1.55, "HSE06-D3(BJ)": 1.35, "rev-vdW-DF2": 1.41, "RPBE": 1.94, "ωB97M-V": 1.42}, "agreement": "The slab's 4 methods with dispersion agree on the sign, and span 0.18 eV, or 12% of r²SCAN+rVV10's value. RPBE, without dispersion, has the same sign as r²SCAN+rVV10.", "zero_point_term_to_add_eV": {"r²SCAN+rVV10": 0.0}}, {"quantity": "reverse barrier", "definition": "The energy of the saddle less that of intermediate 2.", "eV": {"r²SCAN+rVV10": 1.97, "CCSD(T) on a cluster": 2.1, "HSE06-D3(BJ)": 1.96, "rev-vdW-DF2": 1.88, "RPBE": 1.92, "ωB97M-V": 1.96}, "agreement": "The slab's 4 methods with dispersion span 0.09 eV, or 5% of r²SCAN+rVV10's value.", "zero_point_term_to_add_eV": {"r²SCAN+rVV10": -0.02}}, {"quantity": "largest rise", "definition": "Each method's own largest rise from one state to a later one, between the reactants and the products, among the states that it calculated. In r²SCAN+rVV10 it's from the adsorbed complex to the saddle.", "eV": {"r²SCAN+rVV10": 1.88, "CCSD(T) on a cluster": 2.04, "HSE06-D3(BJ)": 1.89, "rev-vdW-DF2": 1.78, "RPBE": 1.94, "ωB97M-V": 1.93}, "agreement": "The slab's 4 methods with dispersion span 0.15 eV, or 8% of r²SCAN+rVV10's value.", "zero_point_term_to_add_eV": {"r²SCAN+rVV10": -0.04}}, {"quantity": "adsorption energy", "definition": "The energy of the adsorbed complex less that of the reactants apart. It's negative where the gas binds, before it reacts. Only places near the reacting sites were searched.", "eV": {"r²SCAN+rVV10": -0.36, "CCSD(T) on a cluster": -0.49, "HSE06-D3(BJ)": -0.55, "rev-vdW-DF2": -0.37, "RPBE": 0.37, "ωB97M-V": -0.51}, "agreement": "The slab's 4 methods with dispersion agree on the sign, and span 0.19 eV, or 53% of r²SCAN+rVV10's value. RPBE, without dispersion, has the opposite sign to r²SCAN+rVV10.", "zero_point_term_to_add_eV": {"r²SCAN+rVV10": 0.04}}, {"quantity": "reaction energy", "definition": "The energy of the products apart less that of the reactants apart. It's negative where the step releases energy. The surface after was relaxed from this path's end, and may not be in its lowest form.", "eV": {"r²SCAN+rVV10": -0.29, "CCSD(T) on a cluster": -0.34, "HSE06-D3(BJ)": -0.39, "rev-vdW-DF2": -0.32, "RPBE": -0.11, "ωB97M-V": -0.33}, "agreement": "The slab's 4 methods with dispersion agree on the sign, and span 0.10 eV, or 34% of r²SCAN+rVV10's value. RPBE, without dispersion, has the same sign as r²SCAN+rVV10.", "zero_point_term_to_add_eV": {"r²SCAN+rVV10": -0.01}}, {"quantity": "reaction energy before anything leaves", "definition": "The energy of the path's end less that of the reactants apart.", "eV": {"r²SCAN+rVV10": -0.44, "CCSD(T) on a cluster": -0.54, "HSE06-D3(BJ)": -0.61, "rev-vdW-DF2": -0.47, "RPBE": 0.09, "ωB97M-V": -0.54}, "agreement": "The slab's 4 methods with dispersion agree on the sign, and span 0.17 eV, or 39% of r²SCAN+rVV10's value. RPBE, without dispersion, has the opposite sign to r²SCAN+rVV10.", "zero_point_term_to_add_eV": {"r²SCAN+rVV10": 0.03}}, {"quantity": "desorption energy of what leaves", "definition": "The energy of the products apart less that of the path's end. It includes the surface's relaxation afterwards, and no barrier to it was searched for.", "eV": {"r²SCAN+rVV10": 0.15, "CCSD(T) on a cluster": 0.2, "HSE06-D3(BJ)": 0.22, "rev-vdW-DF2": 0.14, "RPBE": -0.2, "ωB97M-V": 0.21}, "agreement": "The slab's 4 methods with dispersion agree on the sign, and span 0.08 eV, or 53% of r²SCAN+rVV10's value. RPBE, without dispersion, has the opposite sign to r²SCAN+rVV10.", "zero_point_term_to_add_eV": {"r²SCAN+rVV10": -0.04}}], "rate_constants": {"about": "log₁₀ of rates in s⁻¹ over one saddle at one site, by harmonic transition-state theory. Each takes its method's energies, and r²SCAN+rVV10's quantum vibrations of the atoms that the zero-point terms cover, with those under 50 cm⁻¹ raised to that. The spread is that of the methods with dispersion. It isn't the whole error, since tunnelling, other paths, anharmonic motion and the other atoms' entropy are left out. None is given where a barrier is too low for the theory, or from a molecule that the method binds by under 3kT. They haven't been checked against measurements, and aren't rates of growth or etching.", "tables": [{"of": "From the gas over the saddle. It's for a free site and an ideal gas at 1 Torr, and holds while adsorbed molecules mostly desorb again. None is given where they would mostly fill the site.", "rates": [{"celsius": 400, "log10_per_second": {"r²SCAN+rVV10": -9.5, "CCSD(T) on a cluster": -9.7, "HSE06-D3(BJ)": -8.2, "rev-vdW-DF2": -8.6, "RPBE": -12.7, "ωB97M-V": -8.7}, "spread_in_decades": 1.5}, {"celsius": 600, "log10_per_second": {"r²SCAN+rVV10": -6.7, "CCSD(T) on a cluster": -6.9, "HSE06-D3(BJ)": -5.7, "rev-vdW-DF2": -6.0, "RPBE": -9.1, "ωB97M-V": -6.1}, "spread_in_decades": 1.2}, {"celsius": 800, "log10_per_second": {"r²SCAN+rVV10": -4.9, "CCSD(T) on a cluster": -5.1, "HSE06-D3(BJ)": -4.1, "rev-vdW-DF2": -4.4, "RPBE": -6.9, "ωB97M-V": -4.4}, "spread_in_decades": 1.0}, {"celsius": 1000, "log10_per_second": {"r²SCAN+rVV10": -3.7, "CCSD(T) on a cluster": -3.8, "HSE06-D3(BJ)": -3.0, "rev-vdW-DF2": -3.2, "RPBE": -5.3, "ωB97M-V": -3.3}, "spread_in_decades": 0.8}]}, {"of": "From the adsorbed complex over the saddle. The molecule can desorb instead, so this doesn't rank gases by how readily they react.", "rates": [{"celsius": 400, "log10_per_second": {"r²SCAN+rVV10": -1.3, "CCSD(T) on a cluster": -2.5, "HSE06-D3(BJ)": -1.4, "rev-vdW-DF2": -0.5, "RPBE": null, "ωB97M-V": -1.7}, "spread_in_decades": 2.0}, {"celsius": 600, "log10_per_second": {"r²SCAN+rVV10": 1.9, "CCSD(T) on a cluster": 1.0, "HSE06-D3(BJ)": 1.8, "rev-vdW-DF2": 2.5, "RPBE": null, "ωB97M-V": 1.6}, "spread_in_decades": 1.5}, {"celsius": 800, "log10_per_second": {"r²SCAN+rVV10": 3.9, "CCSD(T) on a cluster": 3.1, "HSE06-D3(BJ)": 3.8, "rev-vdW-DF2": 4.4, "RPBE": null, "ωB97M-V": 3.7}, "spread_in_decades": 1.3}, {"celsius": 1000, "log10_per_second": {"r²SCAN+rVV10": null, "CCSD(T) on a cluster": 4.6, "HSE06-D3(BJ)": 5.2, "rev-vdW-DF2": 5.7, "RPBE": null, "ωB97M-V": 5.1}}]}, {"of": "Backwards from intermediate 2 over the saddle. The molecule can desorb instead, so this doesn't rank gases by how readily they react.", "rates": [{"celsius": 400, "log10_per_second": {"r²SCAN+rVV10": null, "CCSD(T) on a cluster": -4.6, "HSE06-D3(BJ)": -3.6, "rev-vdW-DF2": null, "RPBE": null, "ωB97M-V": -3.6}}]}]}, "notes": ["Where two minima follow each other on the path, the saddle between them wasn't located. They can differ in conformation or in bonding."], "states": {"about": "All of these are r²SCAN+rVV10's, unless a key names another method. An atom's number is its place in the cell, and a bonded neighbour is any atom within about 1.3 times the sum of the covalent radii, which at a saddle can be a mere contact. Energies count from the surface before the step, with any arriving gas far away. An imaginary wavenumber is from DFT's curvature along a direction that the optimiser's model gave, so its size is a lower limit. Stiff vibrations are the harmonic ones above 1300 cm⁻¹, of the atoms around the reacting bonds alone. Bader's charges are left out where their basins were doubtful, and on a slab with covalent bonds between like atoms, where their signs can mislead. Löwdin's are on another scale, and are too positive by the electrons that their orbitals miss, as their mean shows. A slab's gap and edges are those of the whole thin slab at its k-points, surface states and underside included, so they aren't the material's own. Those points omit Γ, so they can overstate even the slab's gap, and serve only to compare states. Where a molecule has no bound empty level, its LUMO is a state of its box. The dipole is the whole cell's, and is positive where its positive end is on top.", "in_order": [{"state": "the surface before the step", "is": "a minimum", "lengths_Å": {"Si11–H159": 1.49}, "stiff_vibrations_per_cm": [2152, 2159], "bonded_neighbours_Å": {"Si11": "H159 1.49, Si23 2.37, Si27 2.37, Si12 2.42", "H159": "Si11 1.49"}, "loewdin_charges_e": {"Si11": 0.15, "H159": -0.04, "mean of all atoms": 0.04}, "gap_eV": {"r²SCAN+rVV10": 1.82, "HSE06-D3(BJ)": 2.27}, "band_edges_from_the_vacuum_eV": {"r²SCAN+rVV10": {"highest_filled": -5.42, "lowest_empty": -3.6}, "HSE06-D3(BJ)": {"highest_filled": -5.66, "lowest_empty": -3.39}}, "dipole_e_Å": 0.18}, {"state": "the arriving gas", "is": "a molecule of Si₂H₆", "lengths_Å": {"H166–Si162": 3.17, "Si161–Si162": 2.34, "Si161–H166": 1.48}, "stiff_vibrations_per_cm": [2209, 2214, 2215, 2216, 2224, 2225], "bonded_neighbours_Å": {"Si161": "H166 1.48, H167 1.48, H168 1.48, Si162 2.34", "Si162": "H165 1.48, H164 1.48, H163 1.48, Si161 2.34", "H166": "Si161 1.48"}, "loewdin_charges_e": {"Si161": 0.4, "Si162": 0.4, "H166": -0.07, "mean of all atoms": 0.05}, "homo_lumo_gap_eV": {"r²SCAN+rVV10": 7.19, "HSE06-D3(BJ)": 7.45}}, {"state": "the adsorbed complex", "is": "a minimum off the path, the lowest that was found with the gas whole, which may lie at another site", "energy_eV": -0.36, "lengths_Å": {"H166–Si162": 3.19, "Si161–Si162": 2.35, "Si161–H166": 1.49, "Si162–H159": 2.84, "Si161–H154": 2.84}, "stiff_vibrations_per_cm": [2142, 2156, 2181, 2190, 2203, 2208, 2211, 2216], "bonded_neighbours_Å": {"H154": "Si10 1.50", "H159": "Si11 1.50", "Si161": "H166 1.49, H167 1.49, H168 1.49, Si162 2.35", "Si162": "H164 1.49, H165 1.49, H163 1.49, Si161 2.35", "H166": "Si161 1.49"}, "loewdin_charges_e": {"H154": -0.07, "H159": -0.07, "Si161": 0.37, "Si162": 0.37, "H166": -0.06, "mean of all atoms": 0.04}, "gap_eV": {"r²SCAN+rVV10": 1.82, "HSE06-D3(BJ)": 2.27}, "dipole_e_Å": 0.17}, {"state": "the path's start", "is": "a minimum", "energy_eV": -0.24, "lengths_Å": {"Si161–Si11": 4.07, "Si161–H159": 2.98, "H166–Si162": 3.16, "Si161–Si162": 2.34, "Si161–H166": 1.49, "Si11–H159": 1.49}}, {"state": "intermediate 1", "is": "a minimum", "energy_eV": -0.25, "lengths_Å": {"Si161–Si11": 4.84, "Si161–H159": 3.98, "H166–Si162": 3.16, "Si161–Si162": 2.34, "Si161–H166": 1.49, "Si11–H159": 1.49}}, {"state": "the saddle", "is": "a saddle", "energy_eV": 1.53, "lengths_Å": {"Si161–Si11": 3.1, "Si161–H159": 2.26, "H166–Si162": 1.57, "Si161–Si162": 2.58, "Si161–H166": 1.8, "Si11–H159": 1.51}, "angles_deg": {"Si162–Si161–Si11": 151, "H166–Si161–Si11": 172, "H159–Si11–Si161": 43, "Si162–Si161–H159": 178, "H166–Si161–H159": 145, "Si11–H159–Si161": 109, "Si161–Si162–H166": 43, "Si161–H166–Si162": 100}, "imaginary_wavenumber_per_cm": 51, "stiff_vibrations_per_cm": [1707, 2055, 2104, 2122, 2164, 2169, 2244, 2267], "bonded_neighbours_Å": {"Si11": "H159 1.51, Si23 2.37, Si27 2.38, Si12 2.41", "H159": "Si11 1.51", "Si161": "H168 1.50, H167 1.50, H166 1.80, Si162 2.58", "Si162": "H165 1.48, H163 1.48, H164 1.49, H166 1.57, Si161 2.58", "H166": "Si162 1.57, Si161 1.80"}, "loewdin_charges_e": {"Si11": 0.16, "H159": -0.04, "Si161": 0.1, "Si162": 0.6, "H166": 0.0, "mean of all atoms": 0.04}, "gap_eV": {"r²SCAN+rVV10": 1.79, "HSE06-D3(BJ)": 2.25}, "dipole_e_Å": 0.27}, {"state": "intermediate 2", "is": "a minimum", "energy_eV": -0.44, "lengths_Å": {"Si161–Si11": 2.34, "Si161–H159": 1.49, "H166–Si162": 1.48, "Si161–Si162": 5.85, "Si161–H166": 5.85, "Si11–H159": 3.17}, "stiff_vibrations_per_cm": [2148, 2197, 2207, 2210, 2230, 2234, 2239, 2241], "bonded_neighbours_Å": {"Si11": "Si161 2.34, Si27 2.37, Si23 2.37, Si12 2.41", "H159": "Si161 1.49", "Si161": "H167 1.49, H168 1.49, H159 1.49, Si11 2.34", "Si162": "H163 1.48, H166 1.48, H164 1.48, H165 1.48", "H166": "Si162 1.48"}, "loewdin_charges_e": {"Si11": 0.0, "H159": -0.07, "Si161": 0.41, "Si162": 0.55, "H166": -0.08, "mean of all atoms": 0.04}, "gap_eV": {"r²SCAN+rVV10": 1.82, "HSE06-D3(BJ)": 2.27}, "dipole_e_Å": 0.19}, {"state": "the path's end", "is": "a minimum", "energy_eV": -0.44, "lengths_Å": {"Si161–Si11": 2.34, "Si161–H159": 1.49, "H166–Si162": 1.48, "Si161–Si162": 4.16, "Si161–H166": 3.86, "Si11–H159": 3.14}, "stiff_vibrations_per_cm": [2154, 2191, 2206, 2212, 2222, 2232, 2237, 2242], "bonded_neighbours_Å": {"Si11": "Si161 2.34, Si27 2.37, Si23 2.38, Si12 2.42", "H159": "Si161 1.49", "Si161": "H168 1.49, H167 1.49, H159 1.49, Si11 2.34", "Si162": "H163 1.48, H166 1.48, H164 1.48, H165 1.48", "H166": "Si162 1.48"}, "loewdin_charges_e": {"Si11": 0.0, "H159": -0.07, "Si161": 0.4, "Si162": 0.54, "H166": -0.07, "mean of all atoms": 0.04}, "gap_eV": {"r²SCAN+rVV10": 1.81, "HSE06-D3(BJ)": 2.27}, "dipole_e_Å": 0.19}, {"state": "the surface after the step", "is": "a minimum", "lengths_Å": {"Si161–Si11": 2.34, "Si161–H159": 1.49, "Si11–H159": 3.17}, "stiff_vibrations_per_cm": [2149, 2197, 2208, 2211], "bonded_neighbours_Å": {"Si11": "Si161 2.34, Si23 2.38, Si27 2.38, Si12 2.41", "H159": "Si161 1.49", "Si161": "H168 1.49, H167 1.49, H159 1.49, Si11 2.34"}, "loewdin_charges_e": {"Si11": 0.0, "H159": -0.07, "Si161": 0.41, "mean of all atoms": 0.04}, "gap_eV": {"r²SCAN+rVV10": 1.82, "HSE06-D3(BJ)": 2.27}, "band_edges_from_the_vacuum_eV": {"r²SCAN+rVV10": {"highest_filled": -5.42, "lowest_empty": -3.6}, "HSE06-D3(BJ)": {"highest_filled": -5.67, "lowest_empty": -3.4}}, "dipole_e_Å": 0.17}, {"state": "the leaving gas", "is": "a molecule of SiH₄", "lengths_Å": {"H166–Si162": 1.48}, "stiff_vibrations_per_cm": [2236, 2242, 2243, 2243], "bonded_neighbours_Å": {"Si162": "H165 1.48, H163 1.48, H166 1.48, H164 1.48", "H166": "Si162 1.48"}, "loewdin_charges_e": {"Si162": 0.56, "H166": -0.08, "mean of all atoms": 0.05}, "homo_lumo_gap_eV": {"r²SCAN+rVV10": 8.81, "HSE06-D3(BJ)": 9.02}}]}, "structures": {"about": "Positions in Å of the reacting groups and the atoms that hold them, with the vacuum along +z. The slab is periodic in its plane, so two bonded atoms may be printed a cell apart. The minima and saddles are r²SCAN+rVV10's.", "the path's start": "Si11 8.54 7.80 14.87; Si12 10.96 7.80 14.88; Si23 7.92 5.85 13.68; Si27 7.92 9.76 13.68; H159 8.00 7.80 16.26; Si161 9.29 8.90 18.71; Si162 10.06 6.69 18.72; H163 11.54 6.66 18.84; H164 9.49 5.97 19.88; H165 9.68 5.96 17.48; H166 9.75 9.58 19.96; H167 9.82 9.66 17.55; H168 7.81 8.94 18.68", "the saddle": "Si11 8.57 7.81 14.87; Si12 10.98 7.81 14.89; Si23 7.92 5.84 13.71; Si27 7.92 9.76 13.67; H159 8.01 7.90 16.27; Si161 8.98 6.33 17.57; Si162 10.16 4.53 19.00; H163 11.51 5.04 18.70; H164 10.14 4.07 20.42; H165 9.70 3.40 18.16; H166 9.08 5.65 19.23; H167 9.27 7.59 18.35; H168 7.52 6.14 17.88", "the path's end": "Si11 8.53 7.81 14.89; Si12 10.95 7.82 14.88; Si23 7.92 5.85 13.69; Si27 7.93 9.75 13.66; H159 6.25 8.65 16.87; Si161 7.58 7.99 17.02; Si162 10.87 5.91 18.46; H163 12.28 5.83 17.99; H164 10.58 4.76 19.35; H165 9.96 5.86 17.30; H166 10.66 7.18 19.19; H167 8.43 8.84 17.89; H168 7.38 6.67 17.67"}, "run_times": ["relaxations with the learned potential PET-MAD and D3(BJ) (160 atoms): 24 s on 8 vCPUs (Intel Xeon).", "search for the step's paths with the learned potential PET-MAD and D3(BJ) (168 atoms): 7,731 s on 16 vCPUs (AMD EPYC).", "r²SCAN+rVV10 relaxation in our DFT code, with the learned potential PET-MAD choosing the steps, 5 runs (160 to 168 atoms): 65 to 255 s each on 16 vCPUs (AMD EPYC, Intel Xeon).", "r²SCAN+rVV10 single point in our DFT code, with a search for lower electronic states, 10 runs (160 to 168 atoms): 129 to 328 s each on 16 vCPUs (AMD EPYC, Intel Xeon, Intel Xeon 6975P-C).", "r²SCAN+rVV10 relaxation of a molecule in our DFT code, with the learned potential PET-MAD choosing the steps, 2 runs (5 to 8 atoms): 16 to 32 s each on 8 vCPUs (AMD EPYC, AMD EPYC 9755).", "r²SCAN+rVV10 single point of a molecule in our DFT code, with a search for lower electronic states, 2 runs (5 to 8 atoms): 25 to 48 s each on 8 vCPUs (AMD EPYC, Intel Xeon).", "r²SCAN+rVV10 search for saddles and their ends in our DFT code, with the learned potential PET-MAD choosing the steps (168 atoms): 13,090 s on 16 vCPUs (Intel Xeon).", "rev-vdW-DF2 single point of a molecule in our DFT code, with a search for lower electronic states, 2 runs (5 to 8 atoms): 11 to 27 s each on 8 vCPUs (AMD EPYC, AMD EPYC 9755).", "RPBE single point of a molecule in our DFT code, with a search for lower electronic states, 2 runs (5 to 8 atoms): 6 to 9 s each on 8 vCPUs (AMD EPYC).", "HSE06-D3(BJ) single point of a molecule in our DFT code, with a search for lower electronic states, 2 runs (5 to 8 atoms): 13 to 18 s each on 8 vCPUs (AMD EPYC).", "ωB97M-V single point of a molecule in our DFT code, with a search for lower electronic states, 2 runs (5 to 8 atoms): 49 to 54 s each on 8 vCPUs (AMD EPYC).", "rev-vdW-DF2 single point in our DFT code, with a search for lower electronic states (160 atoms): 132 s on 16 vCPUs (AMD EPYC).", "RPBE single point in our DFT code, with a search for lower electronic states (160 atoms): 125 s on 16 vCPUs (Intel Xeon).", "HSE06-D3(BJ) single point in our DFT code, with a search for lower electronic states (160 atoms): 25 s on one H200.", "a run of our DFT code that needed more memory, 2 runs (160 to 163 atoms): 766 to 2,258 s each on 16 vCPUs (AMD EPYC, Intel Xeon).", "ωB97M-V single point in our DFT code, with a search for lower electronic states (160 atoms): 78 s on one H100.", "rev-vdW-DF2 single points on 5 structures in our DFT code, with a search for lower electronic states (168 atoms): 1,828 s on 16 vCPUs (Intel Xeon).", "RPBE single points on 5 structures in our DFT code, with a search for lower electronic states (168 atoms): 294 s on 16 vCPUs (AMD EPYC 9R45).", "HSE06-D3(BJ) single points on 5 structures in our DFT code, with a search for lower electronic states (168 atoms): 5,360 s on 16 vCPUs (Intel Xeon).", "ωB97M-V single points on 5 structures in our DFT code, with a search for lower electronic states (168 atoms): 15,677 s on 32 vCPUs (AMD EPYC 9755).", "r²SCAN+rVV10 force constants by finite differences in our DFT code, 6 runs (160 to 168 atoms): 868 to 2,972 s each on 16 vCPUs (AMD EPYC, AMD EPYC 9755, Intel Xeon, Intel Xeon 6975P-C).", "r²SCAN+rVV10 force constants by finite differences in our DFT code, 2 runs (5 to 8 atoms): 75 to 80 s each on 8 vCPUs (AMD EPYC).", "single points of a molecule or a capped cluster in HSE06-D3(BJ), ωB97M-V, r²SCAN+rVV10, in a triple-zeta basis, in our DFT code, 8 runs (5 to 22 atoms): 4 to 18 s each on 8 vCPUs (AMD EPYC, Intel Xeon).", "CCSD(T) of a molecule or a capped cluster in a triple-zeta basis, with MP2 in a quadruple-zeta one, in our DFT code, 4 runs (5 to 17 atoms): 5 to 100 s each on 8 vCPUs (AMD EPYC, Intel Xeon).", "CCSD(T) of a molecule or a capped cluster in a triple-zeta basis, with MP2 in a quadruple-zeta one, in our DFT code, 4 runs (22 atoms): 76 to 182 s each on 16 vCPUs (AMD EPYC, Intel Xeon)."]}